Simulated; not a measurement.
{"formula": "BiInSbO6", "space_group": "P4_2nm", "property": "Bader charges", "method": {"name": "r²SCAN, with Bader's analysis of the density", "program": "our DFT code", "known_error": "In our tests on over 100 crystals, our DFT code's and VASP's mean charges of an element differed by 0.01 e in the median, and by about 0.3 e at most, in perchlorates, where our DFT code's match a calculation with all the electrons."}, "notes": ["A Bader charge is not an oxidation state: in a salt it's usually smaller, and in an alloy it also counts how the atoms share the space.", "Our own script averages the atoms' charges, and gives any maximum of the density on a bond between two like atoms of a non-metal or metalloid to those atoms.", "Electrons between the atoms, as in an electride, count as an atom's unless the density has a maximum there.", "The values leave out spin–orbit coupling.", "The remaining notes are on the crystal's structure and ground state.", "By the formula's charges, its Bi or Sb has a partly filled s shell, so in the real crystal those ions may split into two valences and open a gap. In our tests BaBiO₃, SrBiO₃ and BiO₂ were metals with one Bi site, but had gaps in lower forms with two."], "structure": {"cell": {"a": 4.893, "c": 9.96}, "sites": [["Bi", "2a", 0, 0, 0], ["In", "2a", 0, 0, 0.3307], ["Sb", "2a", 0, 0, 0.6662], ["O", "4c", 0.1825, 0.1825, 0.5094], ["O", "4c", 0.1901, 0.1901, 0.8175], ["O", "4c", 0.2111, 0.2111, 0.1685]], "relaxed_in": "r²SCAN", "starting_structure": "a calculated one from the Alexandria database"}, "values": {"mean_charges_e": {"Bi": 2.3, "In": 2.02, "Sb": 3.05, "O": -1.23}, "mean_basin_volumes_Å3": {"Bi": 15.1, "In": 11.8, "Sb": 9.3, "O": 13.8}}, "ground_state": {"method": "r²SCAN", "program": "our DFT code", "energy_above_hull_meV_per_atom": 70, "magnetic_order": "none"}, "run_times": {"this_property": ["Our DFT code, r²SCAN single point with Bader charges (18 atoms, 384 k-points): 51 s on 4 vCPUs (AMD EPYC)."]}}